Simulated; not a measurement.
{"formula": "LiTaO3", "space_group": "Pnma", "property": "point defect", "of": {"defect": "interstitial Ta"}, "method": {"name": "r²SCAN supercell at one k-point, searched from several starting structures in PBEsol, corrected for its size, and set against HSE06's band edges", "program": "VASP 6.6.1, with our DFT code for the band edges and the permittivity, and pydefect 0.10.1 for the correction"}, "notes": ["Charges from +5 to +1 were calculated, in a supercell of 80 atoms whose images lie 9.9 Å apart. There, at one mean-value k-point, away from Γ, VASP relaxed 15 defect structures with PBEsol, and then, with r²SCAN, the best at each charge that the defect held. A relaxation stops, often at its first step in the second functional, once it is predicted to gain under 4 meV more in the first or 8 meV in the second, and that gain is counted. One that runs out of steps may have up to 50 meV left. The size correction (after Kumagai and Oba) uses a static permittivity of 19 to 76 by axis.", "The remaining notes are on the crystal's structure and ground state.", "In a wide-gap oxide of Ti, V, Nb, Ta, Mo or W, the gap in r²SCAN is typically 0 to 15% below the measured edge of absorption, by our tests."], "caution": "Some of these results are doubtful; see the notes after them.", "structure": {"cell": {"a": 5.076, "b": 8.499, "c": 4.702}, "sites": [["Li", "4a", 0, 0, 0], ["Ta", "4c", 0.0564, 0.25, 0.4431], ["O", "4c", 0.3917, 0.25, 0.6924], ["O", "8d", 0.2022, 0.6023, 0.7068]], "relaxed_in": "r²SCAN", "starting_structure": "a calculated one from the Materials Project"}, "values": {"host_band_gap_eV": 4.24, "stable_charges": null, "transition_levels": [{"charges": "+5/+3", "above_valence_band_eV": null, "below_conduction_band_eV": null}, {"charges": "+3/+2", "above_valence_band_eV": null, "below_conduction_band_eV": null}, {"charges": "+2/+1", "above_valence_band_eV": 3.42, "below_conduction_band_eV": 0.82}, {"charges": "+1/0", "above_valence_band_eV": null, "below_conduction_band_eV": null}], "formation_energy_with_fermi_level_at_valence_band_top_eV": {"+5": -13.57, "+4": -10.29, "+3": null, "+2": -3.79, "+1": -0.36, "0": null}, "formation_energy_with_fermi_level_in_mid_gap_eV": -2.97, "growth_for_these_energies": {"favours_the_defect": "most", "chemical_potentials_from_elements_at_0_K_eV": {"Ta": -0.48}, "in_equilibrium_with": ["the phases into which the crystal would decompose, in its place", "solid Li₃TaO₄ from the Materials Project", "solid LiTa₃O₈ from the Materials Project", "solid LiTaO₂ (structure by analogy)"]}, "opposite_growth": {"chemical_potentials_from_elements_at_0_K_eV": {"Ta": -5.76}, "in_equilibrium_with": ["the phases into which the crystal would decompose, in its place", "solid Li₃TaO₄ from the Materials Project", "solid LiTa₃O₈ from the Materials Project", "solid Li₁₅Ta₁₆O₄₈ (structure by analogy)"], "adds_to_formation_energy_eV": 5.28}, "unpaired_electrons": {"+5": 0, "+3": 0, "+2": 1, "+1": 0}}, "ground_state": {"method": "r²SCAN", "program": "our DFT code", "energy_above_hull_meV_per_atom": 111, "magnetic_order": "none"}, "notes_on_the_results": {"notes": ["From another starting structure this defect rearranged the whole cell, so a lower form exists, its energies are upper limits, and its levels may be wrong.", "Aligned by the mean electrostatic potential, HSE06's valence-band top lies 0.76 eV below r²SCAN's, and its conduction-band bottom 0.32 eV above r²SCAN's, whose gap is 3.16 eV with the supercell's settings. These values leave out spin–orbit coupling, which hardly changes the ground state's gap. Unless it is said below, a deep level stays put while those edges move, so its depth changes by that edge's shift.", "The level (+1/0) isn't settled: at a charge of 0, its electron might trap itself in so polar a crystal, and no distortion that would trap it was calculated. It isn't known whether the defect can turn negative.", "At a charge of +2, with one unpaired electron and 60% of the atoms' spin on two Ta, it has 5 O at 1.89 to 2.25 Å, and one Ta atom has moved 1.4 Å away from it. At a charge of +1, it has 6 O at 1.90 to 2.32 Å, and one Ta atom has moved 1.5 Å away from it. At a charge of +5, it has 7 O at 1.94 to 2.23 Å, and one Li atom has moved 3.7 Å away from it.", "At a charge of +3 it or the atoms near it can rearrange, but the best such structure that was found misses being stable by 0.26 eV where it comes nearest: it has 5 O at 1.87 to 2.21 Å, and one Ta atom has moved 0.9 Å away from it.", "These energies put the crystal 73 meV per atom above its competing phases of other formulas, so it is taken as level with them, which narrows the chemical potentials' range or fixes them. From its element at 0 K, whatever else that would form, it costs 0.48 eV less.", "The following capture's numbers are only for information, and aren't settled, since the energy of one of its two charges isn't. At a charge of +2 the defect can capture a hole from the valence-band top, which frees 3.00 eV. The atoms then move, by 15.2 amu^½ Å in mass-weighted distance, and give 0.72 eV to phonons, so the emission peaks at 2.28 eV. Of that relaxation, 0.47 eV is the correction for the cell's size, mostly for the ions' polarisation beyond it. The motion and its forces are only those within the cell. By the forces that set off that motion, the phonons' mean energy is 83 meV, and so the Huang–Rhys factor is 8.7. That makes the band 0.58 eV wide at half its height in the cold, and 0.60 eV at 300 K. The two states' parabolas cross 1.8 eV up, which is the classical barrier to capture without light. Any error in HSE06's gap passes into these energies. This capture is at the level (+3/+2), 3.00 eV above the valence-band top and 1.24 eV below the conduction-band bottom. That isn't among the levels above, since the state at a charge of +3 misses being stable by 0.26 eV where it comes nearest. In that state, it has 5 O at 1.87 to 2.21 Å, and one Ta atom has moved 0.9 Å away from it.", "At a charge of +4 at least one starting structure didn't settle, or rearranged the whole cell, and is left out. Where Ta has a partly filled d or f shell, its levels are less sure, since r²SCAN misplaces such a shell. At a charge of +5 the correction for the cell's size is 2.5 eV. It takes the charge as a point, and hasn't been tested here at so high a charge, so what rests on that state is less sure than usual.", "These further numbers aren't settled. With a calculated band mass of 1.1 free-electron masses, a hydrogen-like model would bind the electron at a charge of 0 by under 0.01 eV.", "The closed shell at a charge of +3 came out unstable beside a stable open one, from whose structure it wasn't started. So a lower form or spin of it may have been missed, and its energy and levels aren't settled.", "These numbers aren't settled, and are only for information. The charges that came out stable are +5, +2, +1 and 0. With the Fermi level at the valence-band top, the formation energy came out at −6.79 eV at a charge of +3 and 3.87 eV or less at 0. A bound isn't a run's energy, but that of the next charge with a weakly bound carrier added. Counted from the valence-band top, the runs put the level (+5/+2) at 3.26 eV.", "O₂ is taken as no richer than at 1000 K and 1 bar, and all else is at 0 K. With the Fermi level less than 2.71 eV above the valence-band top its energy is below zero, so it would form until it had pushed the Fermi level back. No growth is in equilibrium with so unstable a crystal. Its own atoms' chemical potentials are on average 0.07 eV higher than those that are used, and one element's may be many times that, which would shift the formation energies, but not the levels.", "The size correction reaches 2.5 eV, so the energy at a charge of +5 and +4 is less sure. Each charge's spin was chosen at a k-point that splits degenerate levels, and in PBEsol unless another came close there, so a higher one may be the true one. Only its likeliest places were calculated, so a lower one may have been missed. At a charge of +5 it has pushed one Li so far that it may have taken that atom's site, and left that atom as the interstitial. The two may then cost less apart. Only the nearest neighbours are listed, so longer bonds may be left out. In such a compound of Ta, HSE06's gap may be too wide as well as too narrow, and the levels' depths err with it. The edges' error also passes into the formation energies of charged states, and of those with a shallow or localised carrier.", "The remaining notes are on the crystal's structure and ground state.", "The crystal lies 111 meV per atom above another structure of this formula, a measured one (COD 2101846) in space group R3c."], "on_the_method": {"known_error": "This sort of defect wasn't checked systematically, but donors' levels deeper than 0.1 eV were 0.4 eV from measured ones on average, and anion vacancies' 0.6 eV; formation energies were 0.5 eV off for Schottky and Frenkel pairs, nearly all in halides, and a like calculation of neutral oxygen vacancies was 0.8 eV off."}}, "run_times": {"this_property": ["Our DFT code, r²SCAN single point (20 atoms, 48 k-points): 11 s on 4 vCPUs (AMD EPYC).", "Our DFT code, HSE06 single point (20 atoms, 32 k-points): 26 s on 16 vCPUs (AMD EPYC).", "Our DFT code, r²SCAN single point with band energies (20 atoms, 108 k-points, bands at 4 k-points): 16 s on 4 vCPUs (Intel Xeon Platinum 8488C).", "Our DFT code, r²SCAN DFPT Γ-point phonons, permittivity and Born charges with their ground state (20 atoms, 48 k-points, 192-point k-mesh for the field's response in a reduced basis): 4.0 min on 16 vCPUs (AMD EPYC).", "pydefect, finite-size charge corrections, 24 runs: 2 to 3 s each on 4 vCPUs, summing to 55 s.", "Its runs, timed or not, include those on the perfect crystal, and any on an element, but not those behind its hull of competing phases."]}}